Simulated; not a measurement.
{"formula": "LaNiP", "space_group": "P6_3/mmc", "property": "electric field gradients and quadrupole couplings", "method": {"name": "r²SCAN", "program": "our DFT code", "known_error": "In our tests on 74 crystals, 83 quadrupole couplings of various elements lay typically 10% from the measured ones, and within 25% four times in five, though small ones can be far off."}, "notes": ["The gradients are for atoms at rest. Vzz is the tensor's principal value of largest size. A coupling is the size of eQVzz/h, for the isotope's tabulated quadrupole moment Q (Stone, IAEA, INDC(NDS)-0833, 2021).", "The gradient at Ni is less sure than the known error says. In our repeats of gradients over 0.3 × 10²¹ V/m² that passed our other checks, our DFT code's and VASP's sizes differed by over a quarter at 17 of 48 sites of Ni and 12 of 44 of Ir, against 4% of all others.", "The remaining notes are on the crystal's structure and ground state.", "A crystal with this formula and space group has been made, but this one began from another, predicted structure, and needn't have the same arrangement of atoms."], "caution": "Some of these results are doubtful; see the notes after them.", "structure": {"cell": {"a": 4.008, "c": 8.256}, "sites": [["La", "2a", 0, 0, 0], ["Ni", "2c", "1/3", "2/3", 0.25], ["P", "2d", "1/3", "2/3", 0.75]], "relaxed_in": "r²SCAN", "starting_structure": "a calculated one from the Open Quantum Materials Database"}, "values": {"sites": {"La": {"Vzz_1e21_V_per_m2": -6.88, "asymmetry": 0.0, "Vzz_axis": "along c", "isotope": "139La", "quadrupole_coupling_size_MHz": 34.3, "highest_NQR_line_MHz": 7.34}, "Ni": {"Vzz_1e21_V_per_m2": 8.19, "asymmetry": 0.0, "isotope": "61Ni", "quadrupole_coupling_size_MHz": 32.1, "highest_NQR_line_MHz": 16.0}, "P": {"Vzz_1e21_V_per_m2": -2.05, "asymmetry": 0.0}}}, "ground_state": {"method": "r²SCAN", "program": "our DFT code", "energy_above_hull_meV_per_atom": 0, "magnetic_order": "none"}, "notes_on_the_results": {"notes": ["At Ni and P, a coarser mesh of k-points may change the gradient by up to a quarter, or by 0.04 × 10²¹ V/m² where it is small."]}, "run_times": {"this_property": ["Our DFT code, r²SCAN single point with electric field gradients, 2 runs (6 atoms): 21 s (2,048 k-points) and 34 s (4,000 k-points) on 4 vCPUs (AMD EPYC)."]}}